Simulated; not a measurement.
{"formula": "MnSbSe4", "space_group": "P2/m", "property": "plasma frequency and Fermi velocity", "method": {"name": "r²SCAN+rVV10", "program": "The DFT code and BoltzTraP2 26.3.1", "known_error": "In our tests on 28 metals, its plasma frequencies missed the measured ones by 13% in the median and were mostly too high, most of all in the magnets Fe and FeSn, at 1.7 and 2.6 times the measured."}, "notes": ["BoltzTraP2 interpolated the bands from 392 irreducible k-points. The sums over the Fermi surface are at 300 K, without spin–orbit coupling. The plasma frequency is Drude's, unscreened. All electrons are taken to have one mean free path λ, which isn't calculated. Correlations that make electrons heavier are left out.", "These are the figures of the magnetic order that is given, and can change much with that order.", "The remaining notes are on the crystal's structure and ground state.", "Without a U, r²SCAN+rVV10 can turn an insulating sulfide or selenide with moments into a metal, as r²SCAN did GaV₄S₈ in our tests, though most such metals had no gap in HSE06 either.", "r²SCAN+rVV10 can give a metal moments that are too large, or that the real one lacks, and can choose the wrong order."], "values": {"plasma_frequency_eV": 2.63, "rms_fermi_velocity_1e5_m_per_s": 4.18, "resistivity_times_mean_free_path_1e-16_ohm_m2": 32.6, "lowest_plasma_frequency_eV": 1.98, "highest_plasma_frequency_eV": 3.34, "resistivity_times_mean_free_path_along_best_axis_1e-16_ohm_m2": 22.2, "resistivity_times_mean_free_path_along_worst_axis_1e-16_ohm_m2": 51.5, "spin_polarisation_of_current_percent": -2}, "structure": {"cell": {"a": 5.903, "b": 3.71, "c": 6.495, "beta": 91.31}, "sites": [["Mn", "1a", 0, 0, 0], ["Sb", "1f", 0, 0.5, 0.5], ["Se", "2m", 0.262, 0, 0.3093], ["Se", "2n", 0.2426, 0.5, 0.8593]], "relaxed_in": "r²SCAN+rVV10", "starting_structure": "a calculated one from the Alexandria database"}, "ground_state": {"method": "r²SCAN+rVV10", "program": "dft", "energy_above_hull_meV_per_atom": 37, "magnetic_order": "ferromagnetic"}, "notes_on_the_results": {"notes": ["The plasma frequency is 3.34 eV at 6° from the normal to the ab plane, 2.38 along b and 1.98 at 6° from a, with a root mean square of 2.63.", "The resistivity times λ is 22.2 × 10⁻¹⁶ Ω m² at 10° from the normal to the ab plane, 36.1 along b and 51.5 at 10° from a, with a harmonic mean of 32.6.", "The mean plasma frequency is 1.84 eV for the majority spin and 1.88 eV for the minority spin, which add in squares. In these sums the two spins have 0.18 and 0.18 states per eV and atom, with root-mean-square velocities of 4.13 and 4.23 × 10⁵ m/s. With one relaxation time, the current's spin polarisation is 2%, in favour of the minority spin."]}, "run_times": {"this_property": ["r²SCAN+rVV10 single point with band energies, 3 runs (6 atoms, 704 k-points, spin-polarised): from 16 s (bands at 145 k-points) to 24 s (bands at 392 k-points) on 16 vCPUs (AMD EPYC), summing to 61 s.", "BoltzTraP2, band interpolation and Boltzmann transport, 2 runs (6 atoms, 7 bands): 5 s (145 irreducible k-points) and 6 s (392 irreducible k-points) on 4 vCPUs (AMD EPYC).", "Together these used 17 vCPU-minutes."]}}